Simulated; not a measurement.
{"formula": "SmMgTl", "space_group": "P-62m", "property": "optical response and colour of a metal", "method": {"name": "r²SCAN", "program": "our DFT code", "known_error": "In our tests on 21 metals, its reflectance near 633 nm missed the measured one by 4 percentage points in the median, but by 19 to 28 in copper, TiN and AuAl₂, and in an earlier test by 38 in VN."}, "notes": ["The spectrum is that of independent particles, without local fields or spin–orbit coupling. The free electrons' damping isn't calculated, but taken as 0.1 eV. The transitions between bands are smeared by 0.1 eV, and their lifetimes, which would smooth peaks and dips, are left out.", "A reflectance is a flat surface's at normal incidence, and the colour is that of its mirror reflection in daylight. They and ε are means over polarisations. The film is free-standing and has that mean ε, and the sunlight is AM1.5G. The sphere is far smaller than the wavelength, and a value for a range is a mean over photon energy. The dip is the lowest clear local minimum from 390 to 750 nm, and its place is only rough.", "The 4f electrons of Sm are held in the core, so every transition from or to them is missing.", "The remaining notes are on the crystal's structure and ground state.", "Sm is calculated as trivalent, with its 4f electrons held in the core, so their moment and levels are left out. Its PAW file is pslibrary's, regenerated with an added f projector that was set by agreement with VASP.", "The ground state's values with spin–orbit coupling are our DFT code's without it, plus the changes that VASP finds in r²SCAN, since our DFT code can't add it with our PAW files that hold 4f electrons in the core."], "caution": "Some of these results are doubtful; see the notes after them.", "structure": {"cell": {"a": 7.632, "c": 4.693}, "sites": [["Sm", "3f", 0.4273, 0, 0], ["Mg", "3g", 0.7573, 0, 0.5], ["Tl", "1a", 0, 0, 0], ["Tl", "2d", "1/3", "2/3", 0.5]], "relaxed_in": "r²SCAN", "starting_structure": "a measured one from the Crystallography Open Database"}, "values": {"unscreened_plasma_energy_of_free_electrons_eV": null, "polarisation_of_plasmon_and_onset": "none, as they are those of the mean ε", "lowest_plasmon_eV": null, "interband_onset_eV": null, "reflectance_percent": {"450 nm": 53, "550 nm": 61, "633 nm": 57, "650 nm": 57}, "permittivity_at_633_nm": {"ε1": 1.5, "ε2": 26}, "dip_in_reflectance": {"wavelength_nm": 390, "reflectance_percent": 49}, "interband_ε2": {"0.5 eV": 22, "0.75 eV": 35, "1 eV": 43, "1.25 eV": 36, "1.5 eV": 32, "2 eV": 26, "3 eV": 13, "5 eV": 7.4}, "colour_CIELAB": {"L*": 82, "a*": -4, "b*": 5, "C*": 6}, "sunlight_absorbed_by_an_opaque_piece_percent": 42, "daylight_through_a_10_nm_film_percent": 18, "width_of_hyperbolic_range_eV": 0.0, "absorption_of_a_small_sphere_in_water_um2_per_um3": {"400 to 700 nm": 15, "700 to 1350 nm": 3.6}, "mean_interband_ε2_from_800_to_2500_nm": 35}, "ground_state": {"method": "r²SCAN", "program": "our DFT code", "energy_above_hull_meV_per_atom": 0, "magnetic_order_without_4f_moments": "none"}, "notes_on_the_results": {"notes": ["In this method it is a semimetal, whose few free carriers depend on how the Fermi level is smeared. Their plasma energy comes out about 1.2 eV (0.9 across c and 1.7 along c), which is too rough to count as a value, and the plasmon gets none either.", "Up to 8 eV, the mean ε₂ of the transitions between bands has a local peak of 44 at 1.0 eV. It is already over 1 at 0.3 eV, the lowest energy that is looked at, so no onset is given.", "At 633 nm, depending on the polarisation, it reflects 58% across c and 55% along c, a contrast of 4 points by the unrounded values.", "The absorption of a small sphere of it in water has no strong, clear peak between 0.5 and 5 eV, but rises to 74 μm² per μm³ by 5 eV. The sphere's plasmon needs ε₁ near −3.5 and a small ε₂.", "From 2.04 eV to 2.19 eV, ε₁ is negative for one polarisation and positive for another. But to count as hyperbolic it has to be larger in size than ε₂ in both, and no such range is 0.05 eV wide. Within that stretch it comes nearest at 2.11 eV, where ε is −2.3 + 29i across c and 1.6 + 22i along c.", "The remaining notes are on the crystal's structure and ground state.", "Learned potentials relaxed some other structures of this formula and put them higher, and DFT didn't calculate them, so one may still be lower."]}, "run_times": {"this_property": ["Our DFT code, r²SCAN single point with independent-particle optics (9 atoms, 324 k-points, 81 empty bands): 27 min on 4 vCPUs (AMD EPYC)."]}}